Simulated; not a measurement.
{"formula": "CuCl2", "space_group": "C2/m", "property": "relaxed structure and ground state", "method": {"name": "optB86b-vdW", "program": "VASP 6.6.1", "in_general": "The crystal is relaxed with density functional theory in VASP, a plane-wave PAW code, using optB86b-vdW, a nonlocal van der Waals functional, with spin. DFT starts from a learned potential's guess (PET-MAD or PET-OMat) where that lies near the starting structure, and from the starting structure too where the guess goes far. A few collinear magnetic orders are tried wherever a moment survives, and the relaxation keeps the starting symmetry unless such an order lowers it. All this is at 0 K, for perfectly ordered crystals, without zero-point energy, spin–orbit coupling or a Hubbard U. VASP gives the energies, forces and stresses, and our own optimiser moves the atoms and the cell, with the stress corrected for the finite cutoff."}, "caution": "Some of these results are doubtful; see the notes after them.", "values": {"volume_Å3_per_atom": 21.54, "density_g_per_cm3": 3.45, "formation_energy_eV_per_atom": -0.682, "band_gap_eV": 0.4, "least_direct_gap_eV": 0.52, "magnetic_order": "antiferromagnetic", "net_spin_moment_μB_per_formula_unit": 0.0, "largest_atomic_spin_moment_μB": 0.46}, "structure": {"cell": {"a": 6.883, "b": 3.296, "c": 6.638, "beta": 120.87}, "sites": [["Cu", "2a", 0, 0, 0], ["Cl", "4i", 0.2679, 0, 0.7593]], "relaxed_in": "optB86b-vdW", "starting_structure": "a measured one from the Crystallography Open Database", "before_relaxation": {"space_group": "C2/m", "cell": {"a": 6.904, "b": 3.299, "c": 6.635, "beta": 119.5}, "sites": [["Cu", "2a", 0, 0, 0], ["Cl", "4i", 0.2754, 0, 0.7706]]}}, "measured": ["Measured at an unlisted temperature: a = 6.904 Å, b = 3.299 Å, c = 6.635 Å and β = 119.50° (Burns and Hawthorne, American Mineralogist 78, 187, 1993; COD 9001506). The relaxed volume is 1.7% smaller. In the measured cell, the relaxed fractional coordinates put every atom within 0.07 Å of its measured place."], "notes_on_the_results": {"notes": ["Relaxed CuCl₂: space group C2/m, 3 atoms in the primitive cell, 21.54 Å³ per atom, 3.45 g/cm³", "Neighbours: Cu has 6 Cl (4 at 2.28 and 2 at 3.00 Å). Cl has 3 Cu (2 at 2.28 and 1 at 3.00 Å, the nearest two 93° apart). The shortest Cu–Cu distance is 3.30 Å.", "The strongest bonds, judged by their lengths, form chains, and the shortest contact between those is Cu–Cl at 3.00 Å.", "Formation energy: −0.682 eV per atom, from fcc Cu (space group Fm-3m) and Cl₂ molecules.", "Magnetism: antiferromagnetic, with no net moment. Spins are opposed in half of the Cu–Cu pairs at 3.30 Å and in 3/4 at 3.82 Å. The moments within atomic spheres, whose radii are about 0.4 of each atom's shortest bond and so grow with it, are Cu ±0.46; Cl ±0.17 and 0.00 μB.", "This is the lowest state found from ten collinear starts. On the structure relaxed from parallel spins, rougher runs with fewer k-points give the states these energies in meV per Cu, by the share of Cu–Cu pairs that are opposed: this order (half at 3.32 Å, 3/4 at 3.80 Å and 1/4 at 5.94 Å), −27; half at 3.32 Å, 1/4 at 3.80 Å and 1/4 at 5.94 Å, −26; half at 3.32 Å, 3/4 at 3.80 Å and 3/4 at 5.94 Å, −26; none at 3.32 Å, none at 3.80 Å and all at 5.94 Å, −10.9; parallel, 0; all at 3.32 Å, half at 3.80 Å and half at 5.94 Å, +3.8. With each relaxed and with the full k-points, this state lies 30 meV per Cu below parallel spins. The list leaves out further states, from −10.3 up. In the list, the state at 0 is a metal.", "By our own fit to the orders' energies, the couplings compete. So a non-collinear order, which this search leaves out, is likely to be lower.", "This order strains the crystal by up to 0.4% and shifts atoms by up to 0.02 Å, which is averaged out in the structure above.", "Band gap (optB86b-vdW): 0.40 eV, indirect. The least direct gap is 0.52 eV. That is in the zone of the magnetic cell, which is 4 times as large as the crystal's primitive cell and folds its bands."]}, "run_times": {"this_calculation": ["VASP, optB86b-vdW single point, 16 runs (light settings): from 13 s (3 atoms, 81 k-points, spin-polarised) to 2.5 min (12 atoms, 64 k-points, spin-polarised) on 16 vCPUs, summing to 17 min.", "The learned potential PET-OMat, finite-difference Hessian to precondition DFT's relaxation, 6 runs: from 5 s (3 atoms) to 8 s (12 atoms) on 4 vCPUs, summing to 37 s.", "VASP, optB86b-vdW relaxation, 6 runs (spin-polarised): from 1.9 min (3 atoms, 144 k-points, 4 steps) to 14 min (12 atoms, 45 k-points, 5 steps) on 16 vCPUs (AMD EPYC), summing to 44 min.", "VASP, optB86b-vdW single point with band energies (12 atoms, 120 k-points, bands at 483 k-points, spin-polarised): 11 min on 16 vCPUs (AMD EPYC).", "Together these used 19 vCPU-hours."]}}